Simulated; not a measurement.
{"formula": "BaMnF4", "space_group": "I4_1/amd", "property": "magnetic ordering temperature, exchange couplings and magnons", "method": {"name": "r²SCAN+U (U = 1.7 eV on Mn) fit to collinear orders' energies, with a classical Monte Carlo", "program": "The DFT code and UppASD 6.0.2", "known_error": "On oxides and fluorides with a U it was mostly too low, and came within a quarter of the measured ordering temperature for 7 of 9 in our first test but only 1 of 11 in a second, where it gave 0.1 to 2 times the measured one, and it was far too high for a ferromagnetic iodide."}, "notes": ["These values belong to the calculated collinear order, which may well not be the real one, and another order would have others.", "The couplings are from the energies of collinear orders, with the relaxed crystal held. 12 runs were made, in cells of up to 24 atoms. The k-meshes have 18 to 45 points.", "The magnons are from linear spin-wave theory without anisotropy.", "The Curie–Weiss temperature is much rougher than an ordering temperature, and can have the wrong sign where couplings compete.", "A coupling's neighbours are the number of such pairs that an atom of its first site has, on average.", "With the same couplings, quantum spins S would have mean-field and Curie–Weiss temperatures (S + 1)/S times as large as these classical ones.", "With a U the couplings and magnons may still be too strong. Classical spins order too low, which can hide that in the temperature.", "The remaining notes are on the crystal's structure and ground state.", "In our tests on five chlorides and bromides, the gap in r²SCAN with a U was up to 1.5 eV too narrow. We have tested no fluoride, whose gap may be several eV too narrow.", "r²SCAN+U can choose the wrong magnetic order, or give one to a crystal that really has none."], "caution": "The crystal's structure or ground state is in some doubt; see the notes after the results.", "structure": {"origin_choice": 2, "cell": {"a": 8.02, "c": 7.469}, "sites": [["Ba", "4a", 0, 0.75, 0.125], ["Mn", "4b", 0, 0.25, 0.375], ["F", "16h", 0, 0.0729, 0.1877]], "relaxed_in": "r²SCAN+U (U = 1.7 eV on Mn)", "starting_structure": "a calculated one from the Alexandria database"}, "values": {"neel_temperature_K": 1.1, "mean_field_temperature_K": 1.5, "curie_weiss_temperature_K": -1.6, "model_keeps_the_order": true, "magnon_bandwidth_meV": 0.16, "fastest_magnon_speed_km_per_s": 0.08, "slowest_magnon_speed_km_per_s": 0.06, "mean_spins_with_what_they_induce_μB": {"Mn": 5.0}, "chief_couplings": [{"pair": "Mn–Mn", "distance_Å": 4.42, "neighbours": 4, "spins": "opposed", "J_meV": -0.08}, {"pair": "Mn–Mn", "distance_Å": 6.79, "neighbours": 8, "spins": "parallel", "J_meV": 0.0}, {"pair": "Mn–Mn", "distance_Å": 6.89, "neighbours": 4, "spins": "opposed", "J_meV": -0.02}, {"pair": "Mn–Mn", "distance_Å": 7.47, "neighbours": 2, "spins": "parallel", "J_meV": 0.0}, {"pair": "Mn–Mn", "distance_Å": 8.02, "neighbours": 4, "spins": "parallel", "J_meV": 0.0}]}, "measured": ["Measured on BaMnF4 (Cmc21): Curie-Weiss temperature -40 K.", "Measured on BaMnF4 (Cmc21): Néel temperature 25 K (approximate value).", "Measured on BaMnF4 (BaMnF4 type, Cmc21): Néel temperature 25 K (AFMR and ESR).", "Measured on BaMnF4 (Cmc21): Néel temperature 26 K."], "ground_state": {"method": "r²SCAN+U", "program": "dft", "energy_above_hull_meV_per_atom": 103, "magnetic_order": "antiferromagnetic", "kind_of_order_is_decided_in_this_method": false}, "notes_on_the_results": {"notes": ["They are fitted to E = −Σ J e·e over pairs of unit vectors, so a positive J favours parallel spins. There are 5 couplings, out to 8.0 Å, which take in those of longer bonds. The fit misses the energies by 0.00 meV per spin, where those energies span 0.40 meV per spin.", "All of one atom's couplings add up to: Mn +0.39 meV. In such a sum each counts as positive where it favours this order. In the model, parallel spins lie 0.40 meV per spin above this order, with the structure held.", "In the model this order is stable against every small turn, so no spiral, canting or other order lies lower.", "The remaining notes are on the crystal's structure and ground state.", "The crystal lies 103 meV per atom above another structure of this formula, a measured one (COD 2104461) in space group Cmc2_1.", "The magnetic order is undecided, since the lowest states are too close to rank with confidence.", "The gap depends on the order: in r²SCAN+U and on the same k-points, another state, with a net moment of 5.0 μB per formula unit, has a gap that is 0.26 eV narrower."]}, "run_times": {"this_property": ["r²SCAN+U single point, 8 runs (spin-polarised): from 18 s (12 atoms, 45 k-points) to 49 s (24 atoms, 18 k-points) on 4 vCPUs (Intel Xeon), summing to 4.3 min.", "r²SCAN+U single point, 4 runs (24 atoms, 24 k-points, spin-polarised): 7 to 12 s each on 16 vCPUs, summing to 40 s.", "UppASD, classical Heisenberg Monte Carlo temperature scan with the model's ground state and spin waves (2 spins and 22 couplings per cell, supercells of some thousands of spins): 14 s on 16 vCPUs (Intel Xeon).", "Together these used 31 vCPU-minutes."]}}